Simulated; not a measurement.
{"formula": "C10H11BrClNO3", "space_group": "P2_1", "property": "effective masses", "method": {"name": "r²SCAN+rVV10 without spin–orbit coupling or phonons, as the bare bands' conductivity masses, averaged over each edge's carriers at 300 K", "program": "The DFT code and BoltzTraP2 26.3.1"}, "notes": ["A carrier's mass is the harmonic mean over directions.", "The distance to the next band is the least at one k-point, among the states within 0.1 eV of the edge.", "Values are capped at 50 mₑ. A heavier mass is only rough, and the interpolation's noise can make it far too light.", "Coordinates of k are in the reciprocal axes of the conventional cell.", "The remaining notes are on the crystal's structure and ground state.", "In a crystal of molecules, the gap in r²SCAN+rVV10 was typically 35 to 45% narrower than by G₀W₀ in our tests."], "values": {"electron_mass_mₑ": 6.5, "electron_masses_by_direction_mₑ": {"along b": 2.9, "along c": 9.1, "normal to the bc plane": "over 50"}, "electron_density_of_states_mass_mₑ": 10, "effective_density_of_conduction_states_at_300_K_per_cm3": 8.1e+20, "conduction_bottom_at": "near k = (0, 0.36, 0)", "distance_to_the_next_conduction_band_eV": 0.0, "hole_mass_mₑ": 13, "hole_masses_by_direction_mₑ": {"at 4° from c": 7.9, "along b": 10, "at 4° from the normal to the bc plane": "over 50"}, "hole_density_of_states_mass_mₑ": 14, "effective_density_of_valence_states_at_300_K_per_cm3": 1.3e+21, "valence_top_at": "near k = (0.33, 0, 0.17)", "distance_to_the_next_valence_band_eV": 0.0}, "structure": {"cell": {"a": 8.63, "b": 6.892, "c": 9.043, "beta": 92.43}, "sites": [["C", "2a", 0.0455, 0, 0.2428], ["C", "2a", 0.1087, 0.2062, 0.2436], ["C", "2a", 0.1457, 0.8576, 0.3346], ["C", "2a", 0.1615, 0.7797, 0.0816], ["C", "2a", 0.2356, 0.9829, 0.8617], ["C", "2a", 0.2462, 0.8107, 0.942], ["C", "2a", 0.2637, 0.7966, 0.2236], ["C", "2a", 0.3222, 0.0097, 0.7376], ["C", "2a", 0.3437, 0.6697, 0.8857], ["C", "2a", 0.4192, 0.8593, 0.6992], ["H", "2a", 0.0053, 0.7223, 0.4653], ["H", "2a", 0.0742, 0.5014, 0.7207], ["H", "2a", 0.0597, 0.2832, 0.1467], ["H", "2a", 0.0806, 0.4406, 0.3672], ["H", "2a", 0.1051, 0.6371, 0.0761], ["H", "2a", 0.1591, 0.0969, 0.8973], ["H", "2a", 0.1989, 0.9263, 0.4335], ["H", "2a", 0.2355, 0.2039, 0.2359], ["H", "2a", 0.3211, 0.6613, 0.2551], ["H", "2a", 0.3158, 0.1428, 0.6743], ["H", "2a", 0.3516, 0.9091, 0.2131], ["O", "2a", 0.0444, 0.9259, 0.0943], ["O", "2a", 0.0581, 0.6913, 0.3737], ["O", "2a", 0.067, 0.2996, 0.3761], ["N", "2a", 0.4294, 0.6918, 0.7694], ["Br", "2a", 0.449, 0.3942, 0.4621], ["Cl", "2a", 0.3596, 0.4449, 0.9729]], "relaxed_in": "r²SCAN+rVV10", "starting_structure": "a measured one from the Crystallography Open Database"}, "ground_state": {"method": "r²SCAN+rVV10", "program": "dft", "energy_above_hull_meV_per_atom": 297, "magnetic_order": "none"}, "notes_on_the_results": {"notes": ["Electrons, whose edge lies at a point near k = (0, 0.36, 0): 2.90 mₑ along b, 9.14 along c and 160 normal to the bc plane, with a harmonic mean of 6.52. Their density-of-states mass, with all bands and valleys, is 10.1 mₑ. At the edge's own wavevector, the next band lies 0.10 eV higher. Among the states within 0.1 eV of the edge, that vertical distance falls to zero.", "Holes, whose edge lies at a point near k = (0.33, 0, 0.17): 7.91 mₑ at 4° from c, 10.2 along b and 73 at 4° from the normal to the bc plane, with a harmonic mean of 12.6. Their density-of-states mass, with all bands and valleys, is 13.6 mₑ. At the edge's own wavevector, the next band lies 0.08 eV lower. Among the states within 0.1 eV of the edge, that vertical distance falls to zero.", "The remaining notes are on the crystal's structure and ground state.", "Its volume ends 6% smaller than in the measured structure from which it began. The calculation leaves out thermal and zero-point expansion."], "on_the_method": {"known_error": "We have no test on crystals of molecules or on bands as narrow as its electrons' and holes', whose masses depend strongly on the functional, and whose real carriers often hop as small polarons."}}, "run_times": {"this_property": ["r²SCAN+rVV10 single point with band energies, 6 runs (54 atoms, 16 k-points): from 10 s (bands at 2 k-points) to 4.2 min (bands at 320 k-points) on 16 vCPUs, summing to 9.1 min.", "BoltzTraP2, band interpolation and Boltzmann transport (54 atoms, 8 bands, 485 irreducible k-points): 4 s on 4 vCPUs (AMD EPYC).", "Together these used 2.4 vCPU-hours."]}}